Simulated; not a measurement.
{"pair": "As–As", "atomic_numbers": [33, 33], "series": ["Short-range repulsion between As and another atom", "Short-range repulsion between two atoms of one element"], "about": "The energy of two neutral atoms as they're pushed together, over that of the separate atoms in the same method. It sets how an ion scatters and slows in plasma etching, sputtering and implantation. Each value is that of the lowest electronic state found with the nuclei at rest. A real collision can be too fast to stay in that state, and can eject electrons, and in a solid the neighbours change the last few eV.", "method": "All-electron calculations in PySCF, spin-unrestricted, with scalar relativity (spin-free X2C), Gaussian nuclei, density fitting and no spin–orbit coupling. The basis is Dyall's uncontracted all-electron triple-zeta one, to which we added even-tempered diffuse functions, and d and f functions in its gaps. It has no counterpoise correction. Of the functionals, r²SCAN is the main one, and only ωB97M-V has a term for dispersion.", "search": "At each distance r²SCAN searched the spins and the numbers of filled σ, π, δ and φ orbitals, in the like double-zeta basis, with real orbitals and the symmetry C2v. It moved one electron at a time, tried the neighbouring distances' configurations and orbitals, and tried opposite spins on the two atoms. The other methods ranked up to twelve of its configurations within 2 eV of its lowest, in that basis. Its own lowest few and each of theirs were then run in the triple-zeta basis, where each method gives its lowest. They all start from r²SCAN's orbitals, so they can miss a state that it puts higher or lacks, as where Hartree–Fock would part the two spins further, or slide into another of the same symmetry. No solution's stability was tested, so one may be a saddle point, and too high. For each free atom, up to eight within 2 eV were run in every method. A d-block atom was also run from every high-spin filling of its s and d orbitals, and of their hybrids. Under about 100 eV, Hartree–Fock then made a like search of its own for the pair, and gives the lower of its two results. MP2 and CCSD(T) weren't run on that search's states.", "correlated_methods": "CCSD(T) is unrestricted MP2 in the triple-zeta basis, plus the difference between CCSD(T) and MP2 in the double-zeta one, without its highest empty orbitals. For the pair it's the lowest over the configurations that are lowest in r²SCAN, ωB97M-V or MP2. A run with an amplitude over 0.6 has broken down, and isn't counted, for the pair or for an atom. CCSD(T) also needs the same Hartree–Fock determinant in both bases. So under 100 eV it isn't given where a jump in the difference between their MP2 correlation energies suggests otherwise, as at about 0.2% of points. MP2 and CCSD(T) correlate the outer 30 of the 66 electrons, and are given only at distances where a gap still lies between those and the rest. In MP2 tests of four heavy pairs that freeze shallow shells, that raised the repulsion by up to 4% at 20 to 110 eV, and by up to 16% at a few eV.", "formulas": "ZBL, Kr–C and Molière aren't calculations of this pair. They're the general screened Coulomb formulas that simulators of sputtering and implantation use, with the last two on Firsov's screening length, as in SDTrimSP's manual (Mutzke et al., report IPP 2019-02).", "numerical_checks": "A sample of 89 pairs was searched again, about twice as widely. Atoms with open d shells are the hardest to search, and there is one such atom in 39 of those pairs, and two in 14. Of the sample's 1845 distances, the second search was over 0.05 eV lower at 5 (at worst by 0.08 eV, for Mg–La at 2.2 Å, or 4% of its energy of 2.11 eV), and the first at 4 (at worst by 0.12 eV, for Br–Zr at 2 Å, or 7.1% of its energy of -1.67 eV). At 24 test geometries of 12 pairs, a much finer grid, exact integrals on the same density, and dropping fewer nearly dependent functions each moved r²SCAN's repulsion by at most 0.004 eV, and at most 0.7%.", "lab_check": "This sort of pair hasn't been checked against measurements, which we have only for pairs of noble gases. Pairs of noble gases missed our check against 26 curves of 14 pairs, which were fitted to the scattering of fast beams between 1954 and 1974, and mostly come from one review (Leonas, Sov. Phys. Usp. 15, 266 (1973)). At the middles of those curves, from 0.4 to 78 eV, r²SCAN's closest approach is off by a mean 5.4% (the mark was 5%, the signed mean is +3.7% and the worst 13%), CCSD(T)'s by 5.4% and the ZBL formula's by 9.7%. In its changes between pairs, of a mean 0.61 Å, r²SCAN is off by 21% (the mark was a third), with the right sign in 219 of the 222 over 0.1 Å.", "free_atoms_in_r²SCAN": {"As": {"spin": 3, "highest_filled_level_eV": -6.31}}, "energies_eV": [{"distance_Å": 0.25, "r²SCAN": 11020.8, "LDA": 10997.5, "PBE0": 11014.9, "ωB97M-V": 11020.5, "Hartree–Fock": 11027.8, "ZBL": 11200.5, "Kr–C": 11010.6, "Molière": 11040.5}, {"distance_Å": 0.3, "r²SCAN": 7180.8, "LDA": 7163.0, "PBE0": 7176.3, "ωB97M-V": 7181.1, "Hartree–Fock": 7186.6, "ZBL": 7247.5, "Kr–C": 7171.9, "Molière": 7453.9}, {"distance_Å": 0.35, "r²SCAN": 4758.6, "LDA": 4745.3, "PBE0": 4755.5, "ωB97M-V": 4759.4, "Hartree–Fock": 4762.4, "ZBL": 4896.1, "Kr–C": 4865.3, "Molière": 5266.1}, {"distance_Å": 0.4, "r²SCAN": 3308.1, "LDA": 3297.2, "PBE0": 3306.2, "ωB97M-V": 3309.4, "Hartree–Fock": 3313.1, "ZBL": 3420.8, "Kr–C": 3404.7, "Molière": 3840.9}, {"distance_Å": 0.45, "r²SCAN": 2373.5, "LDA": 2362.7, "PBE0": 2372.9, "ωB97M-V": 2375.7, "Hartree–Fock": 2385.5, "ZBL": 2455.6, "Kr–C": 2442.8, "Molière": 2866.4}, {"distance_Å": 0.5, "r²SCAN": 1725.9, "LDA": 1716.5, "PBE0": 1724.7, "ωB97M-V": 1727.2, "Hartree–Fock": 1732.9, "ZBL": 1802.1, "Kr–C": 1789.3, "Molière": 2175.7}, {"distance_Å": 0.6, "r²SCAN": 973.9, "LDA": 967.5, "PBE0": 973.2, "ωB97M-V": 975.1, "Hartree–Fock": 978.6, "ZBL": 1022.3, "Kr–C": 1009.3, "Molière": 1299.1}, {"distance_Å": 0.7, "r²SCAN": 555.5, "LDA": 550.3, "PBE0": 555.4, "ωB97M-V": 556.2, "Hartree–Fock": 560.1, "MP2": 555.3, "CCSD(T)": 555.9, "ZBL": 611.1, "Kr–C": 599.7, "Molière": 801.5}, {"distance_Å": 0.8, "r²SCAN": 314.6, "LDA": 310.7, "PBE0": 314.7, "ωB97M-V": 315.2, "Hartree–Fock": 318.0, "MP2": 313.9, "CCSD(T)": 314.3, "ZBL": 379.7, "Kr–C": 370.4, "Molière": 505.7}, {"distance_Å": 0.9, "r²SCAN": 186.9, "LDA": 183.7, "PBE0": 187.2, "ωB97M-V": 187.5, "Hartree–Fock": 190.2, "MP2": 186.3, "CCSD(T)": 186.7, "ZBL": 243.2, "Kr–C": 235.7, "Molière": 324.3}, {"distance_Å": 1.0, "r²SCAN": 115.6, "LDA": 112.8, "PBE0": 115.9, "ωB97M-V": 116.0, "Hartree–Fock": 119.0, "MP2": 115.1, "CCSD(T)": 115.6, "ZBL": 159.6, "Kr–C": 153.3, "Molière": 210.6}, {"distance_Å": 1.1, "r²SCAN": 73.03, "LDA": 70.52, "PBE0": 73.31, "ωB97M-V": 73.35, "Hartree–Fock": 76.61, "MP2": 72.66, "CCSD(T)": 73.16, "ZBL": 107.0, "Kr–C": 101.4, "Molière": 138.2}, {"distance_Å": 1.2, "r²SCAN": 46.11, "LDA": 43.79, "PBE0": 46.35, "ωB97M-V": 46.32, "Hartree–Fock": 49.73, "MP2": 45.83, "CCSD(T)": 46.32, "ZBL": 73.08, "Kr–C": 68.01, "Molière": 91.44}, {"distance_Å": 1.3, "r²SCAN": 28.39, "LDA": 26.24, "PBE0": 28.59, "ωB97M-V": 28.51, "Hartree–Fock": 31.95, "MP2": 28.19, "CCSD(T)": 28.64, "ZBL": 50.77, "Kr–C": 46.07, "Molière": 60.92}, {"distance_Å": 1.4, "r²SCAN": 16.53, "LDA": 14.54, "PBE0": 16.69, "ωB97M-V": 16.58, "Hartree–Fock": 19.97, "MP2": 16.39, "CCSD(T)": 16.8, "ZBL": 35.81, "Kr–C": 31.47, "Molière": 40.83}, {"distance_Å": 1.5, "r²SCAN": 8.586, "LDA": 6.748, "PBE0": 8.73, "ωB97M-V": 8.614, "Hartree–Fock": 11.9, "MP2": 8.526, "CCSD(T)": 8.863, "ZBL": 25.63, "Kr–C": 21.64, "Molière": 27.51}, {"distance_Å": 1.6, "r²SCAN": 3.354, "LDA": 1.644, "PBE0": 3.483, "ωB97M-V": 3.377, "Hartree–Fock": 6.579, "MP2": 3.36, "CCSD(T)": 3.631, "ZBL": 18.58, "Kr–C": 14.96, "Molière": 18.61}, {"distance_Å": 1.8, "r²SCAN": -2.04, "LDA": -3.583, "PBE0": -1.921, "ωB97M-V": -1.967, "Hartree–Fock": 1.134, "MP2": -1.948, "CCSD(T)": -1.781, "ZBL": 10.11, "Kr–C": 7.249, "Molière": 8.619}, {"distance_Å": 2.0, "r²SCAN": -3.715, "LDA": -5.192, "PBE0": -3.584, "ωB97M-V": -3.531, "Hartree–Fock": -0.592, "MP2": -3.62, "CCSD(T)": -3.503, "ZBL": 5.721, "Kr–C": 3.561, "Molière": 4.041}], "closest_approach": {"about": "The turning point of a head-on collision with that energy in the centre-of-mass frame, by interpolating each method's energies.", "values": [{"energy_eV": 1, "distance_Å": {"r²SCAN": 1.664, "LDA": 1.617, "PBE0": 1.668, "ωB97M-V": 1.665, "Hartree–Fock": 1.809, "MP2": 1.665, "CCSD(T)": 1.673, "ZBL": 2.682, "Kr–C": 2.365, "Molière": 2.376}, "formulas'_errors_in_%_of_r²SCAN's_distance": {"ZBL": 61.2, "Kr–C": 42.1, "Molière": 42.8}, "of_the_methods_but_Hartree–Fock": {"spread_in_%_of_r²SCAN's_distance": 3.4, "against_ZBL": "all stop the atoms closer together"}}, {"energy_eV": 3, "distance_Å": {"r²SCAN": 1.609, "LDA": 1.568, "PBE0": 1.612, "ωB97M-V": 1.609, "Hartree–Fock": 1.705, "MP2": 1.609, "CCSD(T)": 1.616, "ZBL": 2.241, "Kr–C": 2.049, "Molière": 2.079}, "formulas'_errors_in_%_of_r²SCAN's_distance": {"ZBL": 39.3, "Kr–C": 27.3, "Molière": 29.3}, "of_the_methods_but_Hartree–Fock": {"spread_in_%_of_r²SCAN's_distance": 3.0, "against_ZBL": "all stop the atoms closer together"}}, {"energy_eV": 10, "distance_Å": {"r²SCAN": 1.479, "LDA": 1.453, "PBE0": 1.481, "ωB97M-V": 1.479, "Hartree–Fock": 1.531, "MP2": 1.478, "CCSD(T)": 1.483, "ZBL": 1.804, "Kr–C": 1.711, "Molière": 1.761}, "formulas'_errors_in_%_of_r²SCAN's_distance": {"ZBL": 22.0, "Kr–C": 15.7, "Molière": 19.1}, "of_the_methods_but_Hartree–Fock": {"spread_in_%_of_r²SCAN's_distance": 2.0, "against_ZBL": "all stop the atoms closer together"}}, {"energy_eV": 30, "distance_Å": {"r²SCAN": 1.289, "LDA": 1.275, "PBE0": 1.29, "ωB97M-V": 1.29, "Hartree–Fock": 1.314, "MP2": 1.288, "CCSD(T)": 1.291, "ZBL": 1.452, "Kr–C": 1.413, "Molière": 1.478}, "formulas'_errors_in_%_of_r²SCAN's_distance": {"ZBL": 12.7, "Kr–C": 9.6, "Molière": 14.7}, "of_the_methods_but_Hartree–Fock": {"spread_in_%_of_r²SCAN's_distance": 1.2, "against_ZBL": "all stop the atoms closer together"}}, {"energy_eV": 100, "distance_Å": {"r²SCAN": 1.031, "LDA": 1.025, "PBE0": 1.032, "ωB97M-V": 1.032, "Hartree–Fock": 1.039, "MP2": 1.03, "CCSD(T)": 1.031, "ZBL": 1.117, "Kr–C": 1.104, "Molière": 1.178}, "formulas'_errors_in_%_of_r²SCAN's_distance": {"ZBL": 8.4, "Kr–C": 7.0, "Molière": 14.3}, "of_the_methods_but_Hartree–Fock": {"spread_in_%_of_r²SCAN's_distance": 0.6, "against_ZBL": "all stop the atoms closer together"}}, {"energy_eV": 300, "distance_Å": {"r²SCAN": 0.809, "LDA": 0.806, "PBE0": 0.809, "ωB97M-V": 0.809, "Hartree–Fock": 0.811, "MP2": 0.808, "CCSD(T)": 0.809, "ZBL": 0.852, "Kr–C": 0.846, "Molière": 0.918}, "formulas'_errors_in_%_of_r²SCAN's_distance": {"ZBL": 5.4, "Kr–C": 4.6, "Molière": 13.5}, "of_the_methods_but_Hartree–Fock": {"spread_in_%_of_r²SCAN's_distance": 0.3, "against_ZBL": "all stop the atoms closer together"}}, {"energy_eV": 1000, "distance_Å": {"r²SCAN": 0.595, "LDA": 0.594, "PBE0": 0.595, "ωB97M-V": 0.596, "Hartree–Fock": 0.596, "ZBL": 0.604, "Kr–C": 0.602, "Molière": 0.654}, "formulas'_errors_in_%_of_r²SCAN's_distance": {"ZBL": 1.5, "Kr–C": 1.1, "Molière": 9.8}, "of_the_methods_but_Hartree–Fock": {"spread_in_%_of_r²SCAN's_distance": 0.2, "against_ZBL": "all stop the atoms closer together"}}, {"energy_eV": 3000, "distance_Å": {"r²SCAN": 0.4143, "LDA": 0.4138, "PBE0": 0.4143, "ωB97M-V": 0.4144, "Hartree–Fock": 0.4147, "ZBL": 0.4194, "Kr–C": 0.4187, "Molière": 0.442}, "formulas'_errors_in_%_of_r²SCAN's_distance": {"ZBL": 1.2, "Kr–C": 1.0, "Molière": 6.7}, "of_the_methods_but_Hartree–Fock": {"spread_in_%_of_r²SCAN's_distance": 0.1, "against_ZBL": "all stop the atoms closer together"}}]}, "momentum_transfer_cross_section": {"about": "The classical scattering integral of 1 − cos θ over the impact area, at that energy in the centre-of-mass frame, by our own quadrature. A calculated curve counts only where it's positive, so the pair's attraction is left out. The nuclear stopping is the energy that the moving atom loses to one at rest, integrated over the impact area, and so is that area times half its loss in a head-on collision. It's for the elements' mean masses, and leaves out electronic stopping.", "values": [{"energy_eV": 100, "area_Å²": {"r²SCAN": 3.91, "LDA": 3.86, "PBE0": 3.92, "ωB97M-V": 3.92, "Hartree–Fock": 3.98, "MP2": 3.9, "CCSD(T)": 3.91, "ZBL": 4.6, "Kr–C": 4.46, "Molière": 5.01}, "formulas'_errors_in_%_of_r²SCAN's_area": {"ZBL": 17.6, "Kr–C": 14.1, "Molière": 28.2}, "nuclear_stopping": {"As on As": {"energy_in_the_laboratory_eV": 200, "eV_Å²": {"r²SCAN": 391.0, "ZBL": 460.0}}}}, {"energy_eV": 300, "area_Å²": {"r²SCAN": 2.44, "LDA": 2.42, "PBE0": 2.44, "ωB97M-V": 2.44, "Hartree–Fock": 2.45, "MP2": 2.43, "CCSD(T)": 2.44, "ZBL": 2.75, "Kr–C": 2.71, "Molière": 3.15}, "formulas'_errors_in_%_of_r²SCAN's_area": {"ZBL": 12.7, "Kr–C": 11.0, "Molière": 29.3}, "nuclear_stopping": {"As on As": {"energy_in_the_laboratory_eV": 600, "eV_Å²": {"r²SCAN": 731.0, "ZBL": 824.0}}}}, {"energy_eV": 1000, "area_Å²": {"r²SCAN": 1.37, "LDA": 1.36, "PBE0": 1.37, "ωB97M-V": 1.37, "Hartree–Fock": 1.37, "ZBL": 1.44, "Kr–C": 1.43, "Molière": 1.69}, "formulas'_errors_in_%_of_r²SCAN's_area": {"ZBL": 5.0, "Kr–C": 4.0, "Molière": 23.5}, "nuclear_stopping": {"As on As": {"energy_in_the_laboratory_eV": 2000, "eV_Å²": {"r²SCAN": 1370.0, "ZBL": 1440.0}}}}, {"energy_eV": 3000, "area_Å²": {"r²SCAN": 0.709, "LDA": 0.707, "PBE0": 0.709, "ωB97M-V": 0.709, "Hartree–Fock": 0.711, "ZBL": 0.725, "Kr–C": 0.722, "Molière": 0.833}, "formulas'_errors_in_%_of_r²SCAN's_area": {"ZBL": 2.3, "Kr–C": 1.8, "Molière": 17.4}, "nuclear_stopping": {"As on As": {"energy_in_the_laboratory_eV": 6000, "eV_Å²": {"r²SCAN": 2130.0, "ZBL": 2180.0}}}}]}, "electronic_states": {"about": "In r²SCAN. The screening is the energy as a share of the bare nuclei's repulsion. The spin is the excess of electrons with one spin over those with the other, or 2S. Where S² is well over S(S + 1), the determinant mixes several spin states, and its spin needn't be the true ground state's. Other methods' spins are given where their lowest configuration's differs. A dipole is positive if the second atom's end is. The next configuration's energy is over the lowest's, and is given only where one that was run lies within 1 eV. It has to differ in its numbers of σ, π, δ or φ electrons, or of doubly filled orbitals.", "values": [{"distance_Å": 0.25, "screening": 0.176, "electrons": "26 σ, 28 π, 12 δ", "spin": 0, "S²": 0.0, "highest_filled_level_eV": -2.47, "starts_tried": 10}, {"distance_Å": 0.3, "screening": 0.137, "electrons": "28 σ, 26 π, 12 δ", "spin": 2, "S²": 2.0, "highest_filled_level_eV": -2.52, "starts_tried": 12}, {"distance_Å": 0.35, "screening": 0.106, "electrons": "28 σ, 26 π, 12 δ", "spin": 2, "S²": 2.01, "highest_filled_level_eV": -3.51, "starts_tried": 14}, {"distance_Å": 0.4, "screening": 0.0844, "electrons": "28 σ, 26 π, 12 δ", "spin": 2, "S²": 2.01, "highest_filled_level_eV": -5.5, "starts_tried": 16}, {"distance_Å": 0.45, "screening": 0.0681, "electrons": "28 σ, 28 π, 10 δ", "spin": 2, "S²": 2.0, "highest_filled_level_eV": -3.87, "next_configuration_eV": 0.73, "starts_tried": 20}, {"distance_Å": 0.5, "screening": 0.055, "electrons": "28 σ, 28 π, 10 δ", "spin": 2, "S²": 2.0, "highest_filled_level_eV": -3.2, "next_configuration_eV": 0.66, "starts_tried": 23}, {"distance_Å": 0.6, "screening": 0.0373, "electrons": "28 σ, 29 π, 9 δ", "spin": 2, "S²": 2.04, "highest_filled_level_eV": -2.72, "next_configuration_eV": 0.09, "starts_tried": 21}, {"distance_Å": 0.7, "screening": 0.0248, "electrons": "30 σ, 28 π, 8 δ", "spin": 0, "S²": 0.0, "highest_filled_level_eV": -2.49, "next_configuration_eV": 0.65, "starts_tried": 16}, {"distance_Å": 0.8, "screening": 0.016, "electrons": "30 σ, 28 π, 8 δ", "spin": 0, "S²": 0.0, "highest_filled_level_eV": -2.78, "starts_tried": 14}, {"distance_Å": 0.9, "screening": 0.0107, "electrons": "30 σ, 28 π, 8 δ", "spin": 0, "S²": 0.0, "highest_filled_level_eV": -3.24, "starts_tried": 8}, {"distance_Å": 1.0, "screening": 0.00737, "electrons": "30 σ, 28 π, 8 δ", "spin": 0, "S²": 0.0, "highest_filled_level_eV": -3.76, "starts_tried": 7}, {"distance_Å": 1.1, "screening": 0.00512, "electrons": "30 σ, 28 π, 8 δ", "spin": 0, "S²": 0.0, "highest_filled_level_eV": -4.29, "starts_tried": 7}, {"distance_Å": 1.2, "screening": 0.00353, "electrons": "30 σ, 28 π, 8 δ", "spin": 0, "S²": 0.0, "highest_filled_level_eV": -4.81, "starts_tried": 10}, {"distance_Å": 1.3, "screening": 0.00235, "electrons": "30 σ, 28 π, 8 δ", "spin": 0, "S²": 0.0, "highest_filled_level_eV": -5.31, "starts_tried": 6}, {"distance_Å": 1.4, "screening": 0.00148, "electrons": "30 σ, 28 π, 8 δ", "spin": 0, "S²": 0.0, "highest_filled_level_eV": -5.75, "starts_tried": 6}, {"distance_Å": 1.5, "screening": 0.000821, "electrons": "30 σ, 28 π, 8 δ", "spin": 0, "S²": 0.0, "highest_filled_level_eV": -6.11, "starts_tried": 6}, {"distance_Å": 1.6, "screening": 0.000342, "electrons": "30 σ, 28 π, 8 δ", "spin": 0, "S²": 0.0, "highest_filled_level_eV": -6.41, "starts_tried": 6}, {"distance_Å": 1.8, "screening": -0.000234, "electrons": "30 σ, 28 π, 8 δ", "spin": 0, "S²": 0.0, "highest_filled_level_eV": -6.81, "starts_tried": 6}, {"distance_Å": 2.0, "screening": -0.000474, "electrons": "30 σ, 28 π, 8 δ", "spin": 0, "S²": 0.0, "highest_filled_level_eV": -7.0, "starts_tried": 15}]}, "convergence_with_the_basis": [{"distance_Å": 0.4, "r²SCAN_eV": {"double_zeta": 3358.4, "triple_zeta": 3308.1, "quadruple_zeta": 3303.0}, "triple_over_quadruple_in_%": 0.2}, {"distance_Å": 0.8, "r²SCAN_eV": {"double_zeta": 316.1, "triple_zeta": 314.6, "quadruple_zeta": 314.1}, "triple_over_quadruple_in_%": 0.2}, {"distance_Å": 1.3, "r²SCAN_eV": {"double_zeta": 28.5, "triple_zeta": 28.39, "quadruple_zeta": 28.32}, "triple_over_quadruple_in_%": 0.3}, {"distance_Å": 1.6, "r²SCAN_eV": {"double_zeta": 3.384, "triple_zeta": 3.354, "quadruple_zeta": 3.329}, "triple_over_quadruple_in_%": 0.7}], "against_VASP": {"about": "How close VASP's PAW files can come. These are other runs than those above: r²SCAN without spin and with Fermi smearing of 0.3 eV, for the pair and its atoms, so that both codes treat spin and occupations alike. The values are free energies. VASP had its PBE-made files, a cubic box of 11 Å and the stated cutoff. Its error is against PySCF with all electrons, and includes those of its frozen cores, its overlapping spheres, its cutoff and its box, and that of PySCF's basis. The box's reached 3.5% in tests with Cs, at 3 eV. VASP's error is given as a percentage only where the all-electron repulsion is over 3 eV. A null is a run that didn't converge or finish, as VASP's may not where its spheres overlap far.", "values": [{"distance_Å": 0.9, "all_electrons_eV": 184.8, "VASP_eV": {"As at 400 eV": 137.6, "As_d at 400 eV": 281.5, "As_sv_GW at 900 eV": 213.1}, "error_in_%": {"As at 400 eV": -25.5, "As_d at 400 eV": 52.3, "As_sv_GW at 900 eV": 15.3}}, {"distance_Å": 1.0, "all_electrons_eV": 113.5, "VASP_eV": {"As at 400 eV": 99.59, "As_d at 400 eV": 159.3, "As_sv_GW at 900 eV": 116.9}, "error_in_%": {"As at 400 eV": -12.2, "As_d at 400 eV": 40.4, "As_sv_GW at 900 eV": 3.0}}, {"distance_Å": 1.1, "all_electrons_eV": 70.95, "VASP_eV": {"As at 400 eV": 69.42, "As_d at 400 eV": 88.88, "As_sv_GW at 900 eV": 69.09}, "error_in_%": {"As at 400 eV": -2.2, "As_d at 400 eV": 25.3, "As_sv_GW at 900 eV": -2.6}}, {"distance_Å": 1.2, "all_electrons_eV": 44.04, "VASP_eV": {"As at 400 eV": 45.87, "As_d at 400 eV": 49.17, "As_sv_GW at 900 eV": 42.7}, "error_in_%": {"As at 400 eV": 4.2, "As_d at 400 eV": 11.7, "As_sv_GW at 900 eV": -3.0}}, {"distance_Å": 1.3, "all_electrons_eV": 26.32, "VASP_eV": {"As at 400 eV": 28.2, "As_d at 400 eV": 26.95, "As_sv_GW at 900 eV": 25.9}, "error_in_%": {"As at 400 eV": 7.1, "As_d at 400 eV": 2.4, "As_sv_GW at 900 eV": -1.6}}, {"distance_Å": 1.4, "all_electrons_eV": 14.45, "VASP_eV": {"As at 400 eV": 15.6, "As_d at 400 eV": 14.24, "As_sv_GW at 900 eV": 14.39}, "error_in_%": {"As at 400 eV": 8.0, "As_d at 400 eV": -1.5, "As_sv_GW at 900 eV": -0.4}}, {"distance_Å": 1.5, "all_electrons_eV": 6.512, "VASP_eV": {"As at 400 eV": 7.064, "As_d at 400 eV": 6.533, "As_sv_GW at 900 eV": 6.514}, "error_in_%": {"As at 400 eV": 8.5, "As_d at 400 eV": 0.3, "As_sv_GW at 900 eV": 0.0}}, {"distance_Å": 1.6, "all_electrons_eV": 1.28, "VASP_eV": {"As at 400 eV": 1.507, "As_d at 400 eV": 1.533, "As_sv_GW at 900 eV": 1.29}}, {"distance_Å": 1.8, "all_electrons_eV": -4.115, "VASP_eV": {"As at 400 eV": -4.091, "As_d at 400 eV": -3.96, "As_sv_GW at 900 eV": -4.103}}, {"distance_Å": 2.0, "all_electrons_eV": -5.793, "VASP_eV": {"As at 400 eV": -5.81, "As_d at 400 eV": -5.768, "As_sv_GW at 900 eV": -5.779}}, {"distance_Å": 2.2, "all_electrons_eV": -5.772, "VASP_eV": {"As at 400 eV": -5.787, "As_d at 400 eV": -5.763, "As_sv_GW at 900 eV": -5.765}}]}, "run_times": ["a free atom's levels in PySCF, in r²SCAN and then Hartree–Fock, to choose its frozen core (1 atoms): 3 s on 16 vCPUs (Intel Xeon).", "all-electron runs of a free atom in PySCF: a search of its configurations in r²SCAN, and then LDA, PBE0, ωB97M-V, Hartree–Fock, MP2 and CCSD(T) (1 atoms): 27 s on 16 vCPUs (Intel Xeon).", "all-electron runs of the pair at each distance in PySCF: a search of its configurations in r²SCAN, and then LDA, PBE0, ωB97M-V, Hartree–Fock, MP2 and CCSD(T) (2 atoms): 1,707 s on 32 vCPUs (AMD EPYC).", "a search of the pair's configurations, in all-electron Hartree–Fock in PySCF (2 atoms): 190 s on 16 vCPUs (AMD EPYC).", "all-electron r²SCAN single points without spin in PySCF, of the pair and its atoms (2 atoms): 78 s on 16 vCPUs (AMD EPYC)."]}